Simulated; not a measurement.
{"material": "La(111) on B-ended HfB₂(0001) (aluminium diboride structure)", "family": "metal films on borides", "design": {"metal": "La(111)", "substrate": "HfB2(0001):B"}, "interface": "La(111) on B-ended HfB₂(0001) (aluminium diboride structure)", "metal_structure": "fcc", "model": "A clean film on a clean face, at 0 K. It is strained to a common cell with at least six of its atoms to a layer, and never to a smaller one or a multiple of that, even where the two lattices match, so it usually meets the face at many different sites. The work of adhesion is the work to part them, or twice the metal's surface energy if that is less. The contact angle follows from it by the Young–Dupré equation.", "method": "r²SCAN+rVV10 with PAW at 450 eV, in the DFT code. The learned potential PET-MAD searched for the face's reconstruction and the film's placing, and DFT relaxed the lowest that it found, with the ceramic's lower half held and the film's outer layers rigid. There is no dipole correction. Each material's crystal and surface energy, and an insulator's band edges, were calculated once beforehand, and aren't among this design's timed runs.", "check_against_measurements": {"summary": "The work of adhesion was compared with published wetting, mostly read at second hand (Samsonov 1973, Passerone 2006 and 2007, and others). Nearly all is of liquid drops, whose works were divided by 0.78, the median ratio of the liquids' measured tensions to the calculated surface energies. On 18 pairs, changes were 1.21 J/m² off, against 1.36 for predicting none. All 18 were calculated to wet fully, though 13 were measured at over 90°, perhaps on oxidised faces. Each value is then twice the metal's surface energy, whatever the substrate. With one disputed pair, Cu on TiB₂, the method is no better than predicting no change. The height is unchecked. Those pairs are all on TiB₂, ZrB₂ and HfB₂, so the other borides are unchecked, as are films of Sb, Bi and compounds.", "properties": {"work of adhesion": {"bar": "missed, with an error in a change of 1.21 J/m² where at most 0.45 was allowed, and 55% of signs right where 80% were needed", "least_change_taken_as_resolved": "1.3 J/m²"}}}, "known_limit": "The work to part is the strained film's, while the metal's surface energy is the unstrained one. The contact angle, the cap on the work of adhesion and any interface energy therefore mix the two, and may be biased where the strain changes the film's area by over 5%, as it does in this cell. The size of that bias wasn't calculated.", "caution": "Some of these results are doubtful; see the notes after them.", "work_of_adhesion_J_per_m2": 1.7, "work_to_part_J_per_m2": 4.62, "work_to_part_before_sides_relax_J_per_m2": 5.54, "work_to_part_by_PET_MAD_J_per_m2": 3.88, "given_back_as_sides_relax_J_per_m2": {"film": 0.77, "ceramic": 0.15}, "contact_angle_degrees": 0, "metal_surface_energy_J_per_m2": 0.85, "ceramic_surface_energy_mean_of_both_faces_J_per_m2": 4.41, "first_layer_above_highest_ceramic_atom_angstrom": 2.05, "first_layer_to_nearest_ceramic_atom": {"La–Hf": {"least_angstrom": 3.8, "mean_angstrom": 3.83, "film_atoms": 7, "film_atoms_near_the_least": 7, "near_means_within_angstrom": 0.35}, "La–B": {"least_angstrom": 2.61, "mean_angstrom": 2.72, "film_atoms": 7, "film_atoms_near_the_least": 7, "near_means_within_angstrom": 0.35}}, "in_the_top_angstrom_of_a_cell_of_the_bare_face": "2 B", "area_angstrom2": 76.5, "film_principal_strains": [-0.0397, -0.0397], "angle_as_laid_between_film_shortest_in_plane_bond_and_face_shortest_repeat_degrees": 19.1, "k_mesh": [3, 3, 1], "structure_relaxed_by_PET_MAD": {"cell_angstrom": [[9.397, 0.0, 0.0], [-4.699, 8.138, 0.0], [0.0, 0.0, 31.307]], "elements": ["Hf", "Hf", "Hf", "Hf", "Hf", "Hf", "Hf", "Hf", "Hf", "B", "B", "B", "B", "B", "B", "B", "B", "B", "B", "B", "B", "B", "B", "B", "B", "B", "B", "Hf", "Hf", "Hf", "Hf", "Hf", "Hf", "Hf", "Hf", "Hf", "B", "B", "B", "B", "B", "B", "B", "B", "B", "B", "B", "B", "B", "B", "B", "B", "B", "B", "Hf", "Hf", "Hf", "Hf", "Hf", "Hf", "Hf", "Hf", "Hf", "B", "B", "B", "B", "B", "B", "B", "B", "B", "B", "B", "B", "B", "B", "B", "B", "B", "B", "La", "La", "La", "La", "La", "La", "La", "La", "La", "La", "La", "La", "La", "La", "La", "La", "La", "La", "La", "La", "La", "La", "La", "La", "La", "La", "La", "La"], "positions_angstrom": [[0.0, 0.0, 5.5], [-1.566, 2.713, 5.5], [-3.132, 5.426, 5.5], [3.132, 0.0, 5.5], [1.566, 2.713, 5.5], [0.0, 5.426, 5.5], [6.265, 0.0, 5.5], [4.699, 2.713, 5.5], [3.132, 5.426, 5.5], [0.001, 1.808, 7.176], [-1.566, 4.521, 7.176], [-3.132, 7.234, 7.176], [3.133, 1.808, 7.176], [1.567, 4.521, 7.176], [0.001, 7.234, 7.176], [6.265, 1.808, 7.176], [4.699, 4.521, 7.176], [3.133, 7.234, 7.176], [1.566, 0.905, 7.176], [-0.0, 3.617, 7.176], [-1.567, 6.33, 7.176], [4.698, 0.905, 7.176], [3.132, 3.617, 7.176], [1.566, 6.33, 7.176], [7.83, 0.905, 7.176], [6.264, 3.617, 7.176], [4.698, 6.33, 7.176], [0.0, 0.0, 8.914], [-1.566, 2.713, 8.914], [-3.132, 5.425, 8.914], [3.132, 0.0, 8.914], [1.566, 2.713, 8.914], [-0.0, 5.425, 8.914], [6.265, 0.0, 8.914], [4.698, 2.713, 8.914], [3.132, 5.425, 8.914], [-0.0, 1.806, 10.663], [-1.57, 4.514, 10.656], [-3.13, 7.235, 10.664], [3.136, 1.806, 10.663], [1.568, 4.516, 10.647], [-0.001, 7.237, 10.655], [6.266, 1.809, 10.661], [4.706, 4.515, 10.655], [3.137, 7.237, 10.654], [1.568, 0.902, 10.662], [0.0, 3.611, 10.655], [-1.57, 6.334, 10.655], [4.698, 0.904, 10.662], [3.136, 3.611, 10.655], [1.569, 6.331, 10.646], [7.836, 0.904, 10.662], [6.267, 3.614, 10.664], [4.707, 6.334, 10.656], [0.006, 0.005, 12.423], [-1.565, 2.705, 12.422], [-3.129, 5.426, 12.407], [3.133, 0.006, 12.423], [1.568, 2.707, 12.402], [-0.008, 5.424, 12.36], [6.269, 0.004, 12.397], [4.703, 2.708, 12.421], [3.148, 5.425, 12.361], [0.01, 1.825, 14.164], [-1.545, 4.528, 14.115], [-3.123, 7.238, 14.138], [3.124, 1.832, 14.163], [1.57, 4.551, 13.996], [0.009, 7.205, 14.074], [6.265, 1.777, 14.171], [4.69, 4.533, 14.113], [3.137, 7.205, 14.075], [1.571, 0.934, 14.184], [0.004, 3.641, 14.08], [-1.542, 6.32, 14.112], [4.716, 0.883, 14.158], [3.133, 3.646, 14.075], [1.571, 6.296, 13.989], [7.822, 0.88, 14.16], [6.268, 3.613, 14.133], [4.69, 6.322, 14.124], [10.943, 3.29, 16.266], [7.838, 2.737, 16.256], [12.616, -0.061, 16.254], [6.301, 5.429, 16.199], [14.032, 2.79, 16.252], [4.657, 8.085, 16.271], [10.998, 7.482, 16.267], [11.996, 2.412, 19.736], [8.89, 1.34, 19.766], [15.224, 0.294, 19.415], [9.397, 5.166, 19.4], [6.08, 3.63, 19.969], [6.841, 7.104, 19.941], [12.862, 5.644, 19.401], [14.442, 2.353, 22.787], [11.086, 1.19, 22.787], [7.73, 0.028, 22.787], [11.757, 4.678, 22.787], [8.401, 3.516, 22.787], [9.072, 7.003, 22.787], [5.716, 5.841, 22.787], [10.414, 3.128, 25.807], [7.058, 1.966, 25.807], [13.099, 0.803, 25.807], [7.729, 5.453, 25.807], [13.77, 4.291, 25.807], [5.044, 7.778, 25.807], [11.086, 6.616, 25.807]]}, "structure_relaxed_by_DFT": {"cell_angstrom": [[9.397, 0.0, 0.0], [-4.699, 8.138, 0.0], [0.0, 0.0, 31.307]], "elements": ["Hf", "Hf", "Hf", "Hf", "Hf", "Hf", "Hf", "Hf", "Hf", "B", "B", "B", "B", "B", "B", "B", "B", "B", "B", "B", "B", "B", "B", "B", "B", "B", "B", "Hf", "Hf", "Hf", "Hf", "Hf", "Hf", "Hf", "Hf", "Hf", "B", "B", "B", "B", "B", "B", "B", "B", "B", "B", "B", "B", "B", "B", "B", "B", "B", "B", "Hf", "Hf", "Hf", "Hf", "Hf", "Hf", "Hf", "Hf", "Hf", "B", "B", "B", "B", "B", "B", "B", "B", "B", "B", "B", "B", "B", "B", "B", "B", "B", "B", "La", "La", "La", "La", "La", "La", "La", "La", "La", "La", "La", "La", "La", "La", "La", "La", "La", "La", "La", "La", "La", "La", "La", "La", "La", "La", "La", "La"], "positions_angstrom": [[0.0, 0.0, 5.5], [-1.566, 2.713, 5.5], [-3.132, 5.426, 5.5], [3.132, 0.0, 5.5], [1.566, 2.713, 5.5], [0.0, 5.426, 5.5], [6.265, 0.0, 5.5], [4.699, 2.713, 5.5], [3.132, 5.426, 5.5], [0.001, 1.808, 7.176], [-1.566, 4.521, 7.176], [-3.132, 7.234, 7.176], [3.133, 1.808, 7.176], [1.567, 4.521, 7.176], [0.001, 7.234, 7.176], [6.265, 1.808, 7.176], [4.699, 4.521, 7.176], [3.133, 7.234, 7.176], [1.566, 0.905, 7.176], [-0.0, 3.617, 7.176], [-1.567, 6.33, 7.176], [4.698, 0.905, 7.176], [3.132, 3.617, 7.176], [1.566, 6.33, 7.176], [7.83, 0.905, 7.176], [6.264, 3.617, 7.176], [4.698, 6.33, 7.176], [0.0, 0.0, 8.914], [-1.566, 2.713, 8.914], [-3.132, 5.425, 8.914], [3.132, 0.0, 8.914], [1.566, 2.713, 8.914], [0.0, 5.425, 8.914], [6.265, 0.0, 8.914], [4.698, 2.713, 8.914], [3.132, 5.425, 8.914], [-0.001, 1.808, 10.659], [-1.569, 4.518, 10.651], [-3.132, 7.237, 10.657], [3.133, 1.808, 10.659], [1.566, 4.519, 10.648], [-0.001, 7.238, 10.65], [6.264, 1.809, 10.66], [4.701, 4.518, 10.651], [3.133, 7.238, 10.65], [1.566, 0.905, 10.66], [-0.002, 3.612, 10.651], [-1.569, 6.332, 10.652], [4.697, 0.905, 10.659], [3.134, 3.613, 10.651], [1.566, 6.332, 10.644], [7.832, 0.905, 10.659], [6.264, 3.614, 10.658], [4.701, 6.333, 10.652], [0.0, 0.005, 12.401], [-1.567, 2.708, 12.405], [-3.132, 5.426, 12.391], [3.132, 0.004, 12.402], [1.566, 2.71, 12.397], [-0.007, 5.425, 12.352], [6.264, 0.003, 12.396], [4.698, 2.71, 12.405], [3.139, 5.426, 12.353], [0.001, 1.816, 14.149], [-1.555, 4.534, 14.092], [-3.13, 7.233, 14.112], [3.131, 1.819, 14.15], [1.566, 4.554, 14.043], [-0.002, 7.2, 14.078], [6.263, 1.789, 14.171], [4.688, 4.536, 14.092], [3.134, 7.2, 14.077], [1.566, 0.918, 14.171], [0.005, 3.656, 14.084], [-1.555, 6.318, 14.095], [4.708, 0.892, 14.153], [3.127, 3.658, 14.084], [1.566, 6.301, 14.003], [7.82, 0.891, 14.156], [6.262, 3.614, 14.114], [4.689, 6.319, 14.094], [10.955, 2.988, 16.221], [7.883, 2.806, 16.22], [12.584, -0.034, 16.233], [6.278, 5.431, 16.188], [14.026, 2.819, 16.224], [4.665, 8.075, 16.226], [10.975, 7.639, 16.24], [12.309, 2.572, 19.995], [8.963, 1.47, 19.941], [15.009, 0.314, 19.912], [9.585, 4.986, 19.77], [6.278, 3.802, 19.991], [6.938, 7.305, 19.983], [13.006, 6.062, 19.816], [14.312, 2.244, 22.859], [10.956, 1.081, 22.859], [7.6, -0.081, 22.859], [11.627, 4.569, 22.859], [8.271, 3.406, 22.859], [8.942, 6.894, 22.859], [5.586, 5.732, 22.859], [10.285, 3.019, 25.879], [6.929, 1.856, 25.879], [12.97, 0.694, 25.879], [7.6, 5.344, 25.879], [13.641, 4.182, 25.879], [4.915, 7.669, 25.879], [10.956, 6.507, 25.879]]}, "work_of_adhesion_is_capped": "The calculated work to part is larger than the metal's own work of cohesion, so the work of adhesion is the latter. The work to part is the interface's, and a margin of under about 0.1 J/m² doesn't settle which would break first.", "notes_on_the_results": {"warnings": ["The first layer's atoms have moved sideways against one another by 1.1 Å in rms, so that layer has turned or rearranged under the rest of the film, and the results are for that structure. In PET-MAD this placing takes 3.88 J/m² to part, against a median of 3.74 for all 16."]}, "run_times": ["search of a film's placings with PET-MAD (109 atoms): 137 s on 16 vCPUs (AMD EPYC).", "r²SCAN+rVV10 relaxation of a slab, 6 runs (28 to 109 atoms): 61 to 658 s each on 16 vCPUs (AMD EPYC)."]}